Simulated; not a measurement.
{"material": "amorphous Ge₂₃In₁₈Se₅₂Te₇", "family": "selector and phase-change alloys", "design": {"base": "Se", "second": "Te", "second_percent": 7, "third": "In", "third_percent": 18, "fourth": "Ge", "fourth_percent": 23}, "nominal_atomic_percent": {"Ge": 23.0, "In": 18.0, "Se": 52.0, "Te": 7.0}, "method": "One cell of this glass, which learned potentials quenched from the melt and DFT then relaxed. One cell's values scatter about the glass's. The melts were cooled under a load, which was chosen to bring six trial glasses near their measured densities. So fast a quench leaves more disorder than a real glass has, and the composition may really crystallise or unmix. VASP then calculated the cells in r²SCAN+rVV10 at one k-point, without spin. A cell counts as relaxed if no force is over 0.15 eV/Å. A learned potential proposes how the ions follow a strain or a field, and directions in which it slides are pinned. That can leave one cell's modulus a fifth too high. The moduli are Voigt's averages, an upper bound. Neighbours are counted within 0.4 Å of the sum of their covalent radii but not across four-membered rings, and their means are over the atoms. The mean bond length averages each kind of bond's median. The formation energy is from the elements' crystals and molecules, whose runs had their own cutoff and k-meshes, with no correction. The electrons' responses are plain r²SCAN's. The spectrum is of independent electrons on a finer mesh, with the empty bands raised by HSE06's shift. Tauc's line is fitted where α is 100,000 to 400,000 per cm. The index is at 1550 nm, from that spectrum alone. The index leaves out the defects' absorption, below the Tauc gap or under 0.25 eV in r²SCAN. A nearly gapless cell's index can be a fifth from the others'.", "check_against_measurements": {"summary": "Against measurements on chalcogenide films and glasses, this method's mean error, and its root-mean-square error in a change, were: density 3% low and 4% (32 cases, and 1 with no value); Young's modulus 14% low and 20% (32 cases); index 7% high and 11% (18 cases); dielectric constant κ 4% high and 24% (8 cases, and 2 with no value); Tauc gap 22% low and 29% (27 cases). Over amorphous materials of all sorts, they were 1% high and 2% for 50 bond lengths, and 1% high and 13% for 53 coordination numbers. Between like materials the Tauc gap did no better than predicting no change. There were too few cases to judge dielectric constant κ. No formation energy or thermal conductivity was compared.", "properties": {"density": {"bar": "met", "least_change_taken_as_resolved": "10%"}, "Young's modulus": {"bar": "missed, with an error in a change of 20%, against a bar of 13% and 44% for predicting no change", "least_change_taken_as_resolved": "22%"}, "refractive index": {"bar": "missed, with an error in a change of 11%, against a bar of 3.5% and 22% for predicting no change", "least_change_taken_as_resolved": "13%"}, "mean bond length": {"bar": "missed, with an error in a change of 2.7% among films, against a bar of 2% and 22% for predicting no change", "least_change_taken_as_resolved": "4%"}, "mean coordination number": {"bar": "missed, with an error in a change of 13% (15% among films), against a bar of 10% and 69% for predicting no change", "least_change_taken_as_resolved": "17%"}}, "failed": {"Tauc gap, between like materials": "an error in a change of 29%, against a bar of 9% and 24% for predicting no change"}}, "atoms_in_the_cell": {"Ge": 23, "In": 18, "Se": 52, "Te": 7}, "density_g_per_cm3": 5.156, "youngs_modulus_gpa": 27.879, "mean_coordination": 3.22, "mean_bond_length_angstrom": 2.595, "formation_energy_ev_per_atom": -0.326, "bulk_modulus_gpa": 23.199, "shear_modulus_gpa": 10.725, "failures": [], "structure_from_the_learned_potential": {"cubic_cell_side_angstrom": 14.006, "positions_angstrom": {"Ge": [[8.48, 6.681, 5.853], [3.517, 4.954, 9.353], [5.839, 4.335, 12.948], [5.479, 5.034, 4.367], [13.407, 3.151, 3.92], [4.164, 8.45, 11.69], [2.34, 6.086, 0.384], [5.934, 7.976, 2.564], [10.564, 11.113, 7.308], [12.435, 5.442, 6.476], [0.276, 5.493, 2.978], [2.772, 1.762, 4.156], [2.907, 2.0, 10.961], [13.844, 12.246, 0.321], [4.431, 8.506, 8.042], [7.946, 10.07, 4.28], [13.311, 0.799, 2.901], [0.758, 12.933, 3.751], [8.919, 0.147, 12.833], [11.536, 7.827, 6.019], [9.843, 0.864, 2.334], [3.144, 0.681, 0.323], [4.041, 0.226, 7.918]], "In": [[13.721, 13.301, 10.414], [11.393, 10.364, 12.137], [7.159, 10.368, 10.575], [4.334, 11.102, 4.785], [9.14, 3.989, 3.688], [13.536, 3.204, 10.138], [10.347, 0.292, 9.498], [8.441, 7.521, 13.379], [3.31, 11.416, 9.952], [0.279, 6.758, 8.742], [6.167, 1.926, 2.627], [6.818, 1.623, 10.147], [11.363, 6.343, 12.122], [2.09, 8.514, 3.026], [0.888, 10.314, 7.267], [7.367, 12.703, 7.176], [9.635, 3.462, 11.588], [13.094, 8.135, 0.632]], "Se": [[12.97, 8.284, 11.797], [9.129, 2.667, 9.197], [7.688, 2.231, 12.916], [1.675, 11.928, 1.785], [9.896, 13.517, 6.999], [13.054, 0.48, 0.555], [6.392, 1.093, 7.555], [8.196, 10.424, 8.14], [6.736, 4.425, 2.224], [10.483, 2.98, 1.562], [4.312, 9.877, 2.408], [12.864, 8.845, 8.112], [8.952, 13.112, 0.929], [12.786, 1.131, 8.682], [3.887, 6.131, 7.379], [2.331, 9.021, 9.407], [2.15, 2.282, 1.991], [3.572, 3.182, 12.955], [11.345, 13.828, 3.822], [8.795, 10.021, 12.613], [1.711, 8.535, 0.341], [11.578, 11.761, 9.989], [1.458, 12.607, 8.572], [13.968, 5.257, 0.622], [11.038, 0.673, 12.058], [4.415, 0.231, 10.625], [5.289, 0.041, 1.223], [4.874, 10.905, 11.97], [8.963, 6.085, 11.178], [6.758, 12.173, 4.593], [2.485, 2.88, 8.76], [2.689, 5.866, 3.038], [2.689, 9.225, 5.615], [9.715, 6.61, 3.853], [2.852, 13.38, 4.896], [13.477, 7.779, 3.395], [8.269, 1.308, 4.062], [0.793, 1.464, 11.827], [11.537, 3.404, 5.441], [9.711, 7.428, 7.668], [4.849, 2.522, 4.921], [12.079, 3.875, 12.336], [12.013, 10.728, 0.727], [0.757, 11.669, 12.249], [5.998, 7.99, 10.045], [7.933, 13.173, 10.861], [10.171, 10.365, 4.819], [12.121, 5.081, 8.886], [10.639, 6.818, 0.641], [7.767, 9.538, 1.999], [0.798, 5.69, 6.397], [4.796, 11.768, 7.728]], "Te": [[5.929, 4.465, 10.222], [5.655, 7.202, 13.73], [6.441, 8.3, 5.541], [7.497, 4.349, 6.212], [1.621, 5.734, 11.005], [13.291, 11.433, 5.212], [0.893, 2.175, 5.824]]}}, "structure_relaxed_by_dft": {"cubic_cell_side_angstrom": 14.118, "positions_angstrom": {"Ge": [[8.533, 6.753, 5.894], [3.524, 4.985, 9.486], [5.885, 4.341, 13.032], [5.492, 5.019, 4.479], [13.499, 3.203, 3.872], [4.291, 8.466, 11.772], [2.423, 6.209, 0.417], [5.942, 8.056, 2.681], [10.659, 11.207, 7.305], [12.534, 5.544, 6.49], [0.235, 5.546, 2.878], [2.796, 1.788, 4.165], [2.885, 1.952, 11.014], [13.876, 12.29, 0.387], [4.441, 8.553, 8.076], [7.986, 10.244, 4.221], [13.447, 0.801, 2.94], [0.698, 13.039, 3.889], [9.058, 0.187, 12.931], [11.65, 7.958, 6.147], [9.966, 0.921, 2.333], [3.218, 0.792, 0.294], [4.078, 0.202, 7.97]], "In": [[13.793, 13.382, 10.561], [11.465, 10.408, 12.211], [7.264, 10.403, 10.623], [4.339, 11.17, 4.932], [9.268, 4.069, 3.651], [13.62, 3.169, 10.16], [10.414, 0.206, 9.602], [8.519, 7.532, 13.519], [3.407, 11.438, 10.04], [0.315, 6.734, 8.796], [6.287, 1.968, 2.687], [6.914, 1.63, 10.239], [11.479, 6.373, 12.206], [2.006, 8.669, 3.085], [0.869, 10.377, 7.464], [7.466, 12.792, 7.166], [9.741, 3.544, 11.593], [13.217, 8.214, 0.581]], "Se": [[13.097, 8.346, 11.886], [9.228, 2.622, 9.24], [7.847, 2.304, 13.008], [1.47, 11.806, 1.98], [9.995, 13.623, 7.051], [13.238, 0.459, 0.582], [6.455, 1.055, 7.645], [8.296, 10.519, 8.182], [6.787, 4.497, 2.292], [10.605, 3.029, 1.532], [4.316, 9.975, 2.528], [12.97, 8.839, 8.276], [8.998, 13.305, 0.947], [12.886, 1.06, 8.77], [3.894, 6.155, 7.504], [2.363, 9.062, 9.506], [2.176, 2.349, 1.996], [3.605, 3.198, 12.969], [11.469, 13.91, 3.777], [8.864, 10.046, 12.689], [1.757, 8.63, 0.362], [11.671, 11.793, 10.039], [1.501, 12.691, 8.762], [0.034, 5.35, 0.491], [11.199, 0.647, 12.163], [4.446, 0.224, 10.64], [5.362, 0.151, 1.188], [5.003, 10.94, 12.062], [9.047, 6.147, 11.242], [6.753, 12.32, 4.587], [2.453, 2.923, 8.851], [2.613, 5.956, 3.079], [2.588, 9.319, 5.683], [9.764, 6.678, 3.884], [2.858, 13.522, 4.887], [13.487, 7.792, 3.34], [8.433, 1.424, 4.106], [0.786, 1.476, 11.937], [11.626, 3.483, 5.389], [9.784, 7.411, 7.738], [4.896, 2.494, 4.976], [12.193, 3.878, 12.381], [12.017, 10.782, 0.709], [0.709, 11.748, 12.429], [6.092, 8.048, 10.056], [7.991, 13.29, 11.01], [10.184, 10.532, 4.784], [12.239, 5.076, 8.917], [10.758, 6.831, 0.622], [7.764, 9.622, 1.965], [0.828, 5.696, 6.438], [4.836, 11.852, 7.76]], "Te": [[5.987, 4.488, 10.269], [5.707, 7.193, 13.841], [6.533, 8.476, 5.58], [7.49, 4.435, 6.303], [1.615, 5.777, 11.126], [13.352, 11.717, 5.539], [0.869, 2.225, 5.796]]}}, "run_times": ["melt and quench on a learned NEP in LAMMPS, and an anneal on PET-MAD-S 1.6, 6 runs (100 atoms): 1,147 to 1,335 s each on 4 vCPUs (AMD EPYC).", "r²SCAN+rVV10 relaxation in VASP, 6 runs (100 atoms): 540 to 1,270 s each on 16 vCPUs (AMD EPYC, Intel Xeon).", "r²SCAN response to a field in VASP, 4 runs (100 atoms): 925 to 2,789 s each on 16 vCPUs (AMD EPYC, Intel Xeon).", "r²SCAN+rVV10 force constants in VASP, 4 runs (100 atoms): 480 to 685 s each on 16 vCPUs (AMD EPYC, Intel Xeon).", "r²SCAN+rVV10 elastic constants in VASP, 6 runs (100 atoms): 755 to 1,058 s each on 16 vCPUs (AMD EPYC, Intel Xeon).", "HSE06 levels in VASP, 4 runs (100 atoms): 171 to 304 s each on 16 vCPUs (AMD EPYC, Intel Xeon).", "r²SCAN optical spectrum in VASP, 4 runs (100 atoms): 353 to 592 s each on 16 vCPUs (AMD EPYC, Intel Xeon)."]}